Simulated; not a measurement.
{"formula": "Tl2HgMnBr6", "space_group": "P-1", "property": "band gap", "method": {"name": "HSE06, without phonons or spin–orbit coupling, but for the values that name the coupling", "program": "dft", "known_error": "In our tests on 44 magnetic insulators of 3d metals, HSE06 missed the measured gap, mostly an edge of absorption, by 0.7 eV on average, and was usually too wide."}, "notes": ["Whether the gap is direct is judged in the zone of the magnetic cell, which is twice as large as the crystal's primitive cell and folds its bands.", "That is with the moments along c, and is only an estimate, since a magnet's band edges may be other states in the two methods.", "The remaining notes are on the crystal's structure and ground state.", "r²SCAN+U+rVV10 can choose the wrong magnetic order, or give one to a crystal that really has none."], "structure": {"cell": {"a": 7.249, "b": 7.394, "c": 7.691, "alpha": 94.65, "beta": 115.96, "gamma": 117.78}, "sites": [["Tl", "2i", 0.4742, 0.2335, 0.7199], ["Hg", "1a", 0, 0, 0], ["Mn", "1g", 0, 0.5, 0.5], ["Br", "2i", 0.0155, 0.7862, 0.3109], ["Br", "2i", 0.1207, 0.778, 0.8468], ["Br", "2i", 0.4774, 0.6821, 0.6781]], "relaxed_in": "r²SCAN+U+rVV10 (U = 1.7 eV on Mn)", "starting_structure": "a calculated one from the Alexandria database"}, "values": {"band_gap_eV": 2.05, "gap_type": "direct", "least_direct_gap_eV": 2.05, "band_gap_with_spin_orbit_eV": 2.04, "sizes_of_the_largest_moments_within_atomic_spheres_μB": {"Mn": 4.5}}, "ground_state": {"method": "r²SCAN+U+rVV10", "program": "dft", "energy_above_hull_meV_per_atom": 50, "band_gap_eV": 1.46, "band_gap_with_spin_orbit_eV": 1.45, "magnetic_order": "antiferromagnetic"}, "notes_on_the_results": {"notes": ["The gap with spin–orbit coupling is HSE06's, less the 0.01 eV that the coupling takes from the gap in r²SCAN+U+rVV10 on this structure."]}, "run_times": {"this_property": ["HSE06 single point with band energies (20 atoms, 12 k-points, bands at 5 k-points, spin-polarised): 47 s on 32 vCPUs (Intel Xeon)."]}}